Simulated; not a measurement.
{"formula": "Cd2SiAs4", "space_group": "Pnma", "property": "point defect", "of": {"defect": "N on As's site", "site": ["As", "8d", 0.0389, -0.005, 0.673]}, "method": {"name": "r²SCAN supercell at one k-point, searched from several starting structures in PBEsol, corrected for its size, and set against HSE06's band edges", "program": "VASP 6.6.1, with our DFT code for the band edges and the permittivity, and pydefect 0.10.1 for the correction"}, "notes": ["N₂ is taken as no richer than at 1000 K and 1 bar, and all else is at 0 K.", "An electron that might trap itself beside it wasn't sought. Only the nearest neighbours are listed, so longer bonds may be left out."], "caution": "Some of these results are doubtful; see the notes after them.", "structure": {"cell": {"a": 7.279, "b": 7.362, "c": 12.652}, "sites": [["Cd", "8d", 0.0986, 0.0158, 0.13], ["Si", "4c", 0.4187, 0.25, 0.9195], ["As", "4c", 0.1049, 0.25, 0.9625], ["As", "4c", 0.1099, 0.25, 0.4264], ["As", "8d", 0.0389, -0.005, 0.673]], "relaxed_in": "r²SCAN", "starting_structure": "a guess, made by putting other elements into another crystal's structure, and relaxing or resizing it with learned potentials"}, "values": {"host_band_gap_eV": 0.77, "stable_charges": [0], "transition_levels": [], "formation_energy_with_fermi_level_at_valence_band_top_eV": {"0": 2.88}, "formation_energy_with_fermi_level_in_mid_gap_eV": 2.88, "growth_for_these_energies": {"favours_the_defect": "most", "chemical_potentials_from_elements_at_0_K_eV": {"N": -1.97, "As": -0.11}, "in_equilibrium_with": ["the phases into which the crystal would decompose, in its place", "solid CdSiAs₂ from the Materials Project", "solid Cd₃As₂ from the Materials Project", "solid Si₃N₄ from the Materials Project"]}}, "ground_state": {"method": "r²SCAN", "program": "our DFT code", "energy_above_hull_meV_per_atom": 6, "magnetic_order": "none"}, "notes_on_the_results": {"notes": ["Charges from +2 to −2 were calculated, in a supercell of 56 atoms whose images lie 10.4 Å apart. There, at one mean-value k-point, away from Γ, VASP relaxed 19 defect structures with PBEsol, and then, with r²SCAN, the best at each charge that the defect held. A relaxation stops, often at its first step in the second functional, once it is predicted to gain under 4 meV more in the first or 8 meV in the second, and that gain is counted. One that runs out of steps may have up to 50 meV left. The size correction (after Kumagai and Oba) uses a static permittivity of 15.3 to 17.7 by axis. Of three sites it is on the one that is lowest at a charge of 0, by 0.20 and 0.24 eV in PBEsol. Its other charges were started only there, and on another site its levels may differ.", "Aligned by the mean electrostatic potential, HSE06's valence-band top lies 0.13 eV below r²SCAN's, and its conduction-band bottom 0.14 eV above r²SCAN's, whose gap is 0.50 eV with the supercell's settings. Unless it is said below, a deep level stays put while those edges move, so its depth changes by that edge's shift.", "The defect is neutral at every Fermi level, with no level in the gap.", "At a charge of 0, it has 1 Si at 1.78 Å, 1 As at 1.96 Å and 2 Cd at 2.41 to 2.44 Å, where As had 1 Si at 2.38 Å, 1 As at 2.45 Å and 2 Cd at 2.69 Å, and lies 0.4 Å off the site.", "These energies put the crystal 6 meV per atom above its competing phases of other formulas, which is within the functional's error, so it is taken as level with them, which narrows the chemical potentials' range or fixes them.", "With the Fermi level at the valence-band top, the formation energy is 6.76 eV at a charge of +2. By these runs that charge is never stable, and in a larger cell the defect may not keep it.", "The remaining notes are on the crystal's structure and ground state.", "At its size, the gap in r²SCAN is typically 20 to 40% too narrow, by our tests, and can be under half the real one."], "on_the_method": {"known_error": "This sort of defect wasn't checked systematically, but donors' levels deeper than 0.1 eV were 0.4 eV from measured ones on average, and anion vacancies' 0.6 eV; formation energies were 0.5 eV off for Schottky and Frenkel pairs, nearly all in halides, and a like calculation of neutral oxygen vacancies was 0.8 eV off."}}, "run_times": {"this_property": ["Our DFT code, r²SCAN single point (28 atoms, 18 k-points): 19 s on 4 vCPUs (Intel Xeon).", "Our DFT code, HSE06 single point with band energies (28 atoms, 24 k-points, bands at 4 k-points): 5.4 min on 32 vCPUs (Intel Xeon).", "Our DFT code, r²SCAN single point with band energies (28 atoms, 32 k-points, bands at 4 k-points): 17 s on 16 vCPUs (Intel Xeon).", "Our DFT code, r²SCAN DFPT Γ-point phonons, permittivity and Born charges with their ground state (28 atoms, 36 k-points, 144-point k-mesh for the density and further k-points of its own for the field's response): 10 min on 16 vCPUs (Intel Xeon).", "pydefect, finite-size charge corrections, 14 runs: 2 to 3 s each on 4 vCPUs (AMD EPYC), summing to 33 s.", "Its runs, timed or not, include those on the perfect crystal, and any on an element, but not those behind its hull of competing phases."]}}